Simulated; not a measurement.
{"formula": "AlP3O9", "space_group": "P2_1/c", "property": "surface energy and band edges", "of": {"face": "(0 1 0)", "termination": "O, with PO3 at 1.28 Å beneath it as cut"}, "method": {"name": "r²SCAN on a slab, with HSE06 for the band edges that are marked so", "program": "dft", "known_error": "In our tests on ten faces, ionisation energies were on average 0.4 eV off in HSE06 and 0.8 in r²SCAN, and up to 1.1 and 1.7 too low (MgO), and seven faces' affinities 0.3 and 0.4 eV off on average, and up to 0.9 and 1.2; the surface energy is untested."}, "notes": ["The band edges are the crystal's own, and leave out the face's states in the gap.", "The cut breaks 4.1 Al–O (1.86 Å) bonds per nm², for the two new faces together.", "The slab is bare and stoichiometric. A learned potential (PET-OMat) chose its cut and starting positions, from which r²SCAN relaxed it, with its middle held. A reconstruction may have been missed.", "The remaining notes are on the crystal's structure and ground state.", "The gap in r²SCAN is typically 20 to 30% too narrow, by our tests."], "caution": "Some of these results are doubtful; see the notes after them.", "structure": {"cell": {"a": 6.108, "b": 15.115, "c": 8.218, "beta": 105.13}, "sites": [["Al", "4e", 0.1149, 0.1381, 0.3768], ["P", "4e", 0.1451, 0.0443, 0.718], ["P", "4e", 0.2013, 0.1627, 0.017], ["P", "4e", 0.4154, 0.6128, 0.2096], ["O", "4e", 0.0548, 0.0151, 0.3395], ["O", "4e", 0.0655, 0.1542, 0.142], ["O", "4e", 0.1497, 0.0764, 0.9024], ["O", "4e", 0.1652, 0.1216, 0.6111], ["O", "4e", 0.1746, 0.2416, 0.9076], ["O", "4e", 0.1945, 0.6581, 0.1447], ["O", "4e", 0.3743, 0.5121, 0.2536], ["O", "4e", 0.4226, 0.1148, 0.3972], ["O", "4e", 0.4656, 0.1523, 0.1084]], "relaxed_in": "r²SCAN", "starting_structure": "a measured one from the Crystallography Open Database", "slab": {"atoms": 104, "thickness_A": 30.2, "surface_cell": {"a": 6.11, "b": 8.22, "gamma": 105.1}}}, "values": {"surface_energy_J_per_m2": 0.46, "ionisation_energy_eV": 9.73, "electron_affinity_eV": 2.93, "ionisation_energy_hse06_eV": 10.63, "electron_affinity_hse06_eV": 2.71, "gap_at_face_eV": 5.93, "filled_surface_states_above_valence_top_eV": 0.88, "tensile_surface_stress_averaged_over_directions_N_per_m": 1.1, "outer_atoms_move_out_from_slab_middle_A": {"O": 0.14}}, "ground_state": {"method": "r²SCAN", "program": "dft", "energy_above_hull_meV_per_atom": 0, "magnetic_order": "none"}, "notes_on_the_results": {"notes": ["The gap is wider than any in our tests, so the band edges may be off by more than in those."]}, "run_times": {"this_property": ["The learned potential PET-OMat, first guess at the structure, which DFT may not use (52 atoms): 16 s on 4 vCPUs (AMD EPYC).", "The learned potential PET-OMat, screening and relaxations of candidate slabs, 4 runs: from 3.9 min (at most 128 atoms, 1 face) to 16 min (at most 200 atoms, 6 faces) on 16 vCPUs (Intel Xeon), summing to 36 min.", "r²SCAN relaxation in a fixed cell, 6 runs (cell with vacuum): from 30 s (104 atoms, 6 k-points, 8 steps) to 85 s (104 atoms, 4 k-points, 8 steps) on 16 vCPUs, summing to 4.9 min.", "r²SCAN single point, 11 runs: from 10 s (52 atoms, 24 k-points) to 84 s (156 atoms, 6 k-points, cell with vacuum) on 16 vCPUs, summing to 6.1 min.", "r²SCAN single point (52 atoms, 4 k-points, cell with vacuum): 51 s on 4 vCPUs (Intel Xeon).", "r²SCAN single point with band energies, 4 runs: from 10 s (52 atoms, 12 k-points, bands at 1 k-point) to 2.0 min (156 atoms, 8 k-points, bands at 17 k-points, cell with vacuum) on 16 vCPUs, summing to 6.0 min.", "r²SCAN single point with band energies (52 atoms, 10 k-points, bands at 1 k-point): 13 s on 4 vCPUs (AMD EPYC).", "HSE06 single point with band energies (52 atoms, 10 k-points, bands at 1 k-point): 24 s on 32 vCPUs (AMD EPYC).", "HSE06 single point, 3 runs (cell with vacuum): from 59 s (52 atoms, 4 k-points) to 2.8 min (104 atoms, 2 k-points) on 16 vCPUs, summing to 6.0 min.", "Together these used 16 vCPU-hours.", "These runs were for 3 cuts of its faces together."]}}